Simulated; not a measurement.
{"formula": "Y4CuAu3", "space_group": "Pmm2", "property": "Bader charges", "method": {"name": "r²SCAN, with Bader's analysis of the density", "program": "our DFT code", "known_error": "In our tests on over 100 crystals, our DFT code's and VASP's mean charges of an element differed by 0.01 e in the median, and by about 0.3 e at most, in perchlorates, where our DFT code's match a calculation with all the electrons."}, "notes": ["Sites are numbered by element in the order of the structure's list, and are given only where an element's atoms differ by 0.05 e or more.", "A Bader charge is not an oxidation state: in a salt it's usually smaller, and in an alloy it also counts how the atoms share the space.", "Our own script averages the atoms' charges, and gives any maximum of the density on a bond between two like atoms of a non-metal or metalloid to those atoms.", "Electrons between the atoms, as in an electride, count as an atom's unless the density has a maximum there.", "The values leave out spin–orbit coupling."], "values": {"mean_charges_e": {"Y": 1.68, "Cu": -1.32, "Au": -1.81}, "charges_of_unlike_sites_e": {"Y1": 1.69, "Y2": 1.73, "Y3": 1.69, "Y4": 1.63, "Au1": -1.92, "Au2": -1.74, "Au3": -1.76}, "mean_basin_volumes_Å3": {"Y": 16.5, "Cu": 25.7, "Au": 31.6}}, "structure": {"cell": {"a": 3.737, "b": 4.603, "c": 10.835}, "sites": [["Y", "1a", 0, 0, 0], ["Y", "1b", 0, 0.5, 0.2827], ["Y", "1c", 0.5, 0, 0.508], ["Y", "1d", 0.5, 0.5, 0.7793], ["Cu", "1a", 0, 0, 0.7217], ["Au", "1b", 0, 0.5, 0.5647], ["Au", "1c", 0.5, 0, 0.2306], ["Au", "1d", 0.5, 0.5, 0.0549]], "relaxed_in": "r²SCAN", "starting_structure": "a calculated one from the Alexandria database"}, "ground_state": {"method": "r²SCAN", "program": "our DFT code", "energy_above_hull_meV_per_atom": 5, "magnetic_order": "none"}, "run_times": {"this_property": ["Our DFT code, r²SCAN single point with Bader charges (8 atoms, 480 k-points): 52 s on 4 vCPUs (AMD EPYC)."]}}